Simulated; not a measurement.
{"formula": "Sr2Ru2Ge2N", "space_group": "C2/m", "property": "Mössbauer parameters", "of": {"nucleus": "99Ru"}, "method": {"name": "r²SCAN", "program": "dft", "known_error": "In our tests its isomer shifts missed 11 measured ones by 0.06 mm/s on average, of a range of 1.9."}, "notes": ["The parameters are for atoms at rest. Velocities are for the γ ray of 89.4 keV. The coupling is eQVzz, for the excited level's tabulated quadrupole moment Q of +231 mb (Stone, IAEA, INDC(NDS)-0833, 2021).", "The isomer shift is against Ru metal, from the density at the nucleus by a straight line that is fitted to the measured shifts of 11 sites. Four of those are complex ions, which we calculated in salts of our own choice. We haven't compared this nucleus's calculated couplings with measured ones."], "structure": {"cell": {"a": 11.524, "b": 4.092, "c": 7.339, "beta": 125.4}, "sites": [["Sr", "4i", 0.4423, 0, 0.6986], ["Ru", "4i", 0.1832, 0, 0.0708], ["Ge", "4i", 0.1835, 0, 0.736], ["N", "2a", 0, 0, 0]], "relaxed_in": "r²SCAN", "starting_structure": "a calculated one from the Alexandria database"}, "values": {"sites": {"Ru": {"isomer_shift_mm_per_s": -0.21, "quadrupole_coupling_mm_per_s": 0.12, "Vzz_1e21_V_per_m2": 1.55, "asymmetry": 0.5, "Vzz_axis": "at 18° to its shortest bond (to N)"}}}, "ground_state": {"method": "r²SCAN", "program": "dft", "energy_above_hull_meV_per_atom": 0, "magnetic_order": "none"}, "notes_on_the_results": {"notes": ["By Löwdin's projections, Ru's d orbitals hold 7.23 electrons, and dxy + dx²−y² − (dxz + dyz)/2 − dz² is +0.38, with z along the axis of Vzz. These counts move charge from anions to cations, so they compare only between sites with like neighbours, and to about 0.03 electron. A positive imbalance makes Vzz more positive, but uneven p orbitals, which aren't counted, often outweigh it."]}, "run_times": {"this_property": ["r²SCAN single point with electric field gradients, 2 runs (7 atoms): 21 s (1,536 k-points) and 31 s (2,880 k-points) on 16 vCPUs (AMD EPYC).", "r²SCAN single point (7 atoms, 672 k-points): 17 s on 16 vCPUs (AMD EPYC).", "Together these used 18 vCPU-minutes."]}}